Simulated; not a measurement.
{"formula": "SrCuZn", "space_group": "P-6m2", "property": "orbital make-up of the electronic states", "method": {"name": "r²SCAN, with Löwdin's projections of the states", "program": "our DFT code", "known_error": "In our tests on 61 crystals, our DFT code and VASP agreed within 0.05 eV on a centre and 1 point on a share nine times in ten, but another choice of orbitals often changes a share by 10 to 60% of itself, and typically moves a centre by 0.1 eV, or by 0.3 for an early metal's d and 0.7 for a metal's p."}, "notes": ["Our DFT code projects the states on free atoms' orbitals, made orthogonal by Löwdin's method, and our own script averages over energy, so counts and shares are approximate.", "A shell's centre is the mean energy of the middle 80% of its filled states, over all its element's atoms, and its marks are the means around their 10% and 90% points. Its count includes its share of the bonds, so a formally empty shell has one too.", "In our tests against measurement (in arXiv:1505.05245 and arXiv:2007.11150), r²SCAN put the d states of Zn and Cd 1.6 to 3.2 eV too high.", "Energies are from the Fermi level, and states are counted down to −12 eV, or −17 for Zn 3d. A shell may have gaps between its marks, so its centre is a mean and needn't be a level. Weight in a distant band can pull a mark far out, and the centre too.", "Densities of states are of both spins, and are converged to about 5%, except beside narrow peaks and in dips. Those at the Fermi level are averaged over about 0.1 eV, so beside a steep edge they take in its tail.", "The empty d shell of Sr is projected on for the shares, and not for the counts.", "The d shell of Sr is wide enough to take in part of the neighbours' states, so its weight at the Fermi level can be too high."], "caution": "Some of these results are doubtful; see the notes after them.", "structure": {"cell": {"a": 4.33, "c": 4.367}, "sites": [["Sr", "1a", 0, 0, 0], ["Cu", "1d", "1/3", "2/3", 0.5], ["Zn", "1f", "2/3", "1/3", 0.5]], "relaxed_in": "r²SCAN", "starting_structure": "a calculated one from the Alexandria database"}, "values": {"filled_shells": {"Cu 3d": {"electrons_per_atom": 9.9, "centre_eV": -2.99, "lower_mark_eV": -3.3, "upper_mark_eV": -2.7}, "Zn 3d": {"electrons_per_atom": 10.0, "centre_eV": -7.45, "lower_mark_eV": -7.5, "upper_mark_eV": -7.4}}, "states_at_the_fermi_level_per_eV_per_atom": 0.53, "mean_states_per_eV_per_atom_in_ranges_from_the_fermi_level": {"−1.5 to 0 eV": 0.38, "−0.3 to 0 eV": 0.47, "0 to 0.3 eV": 0.6, "0 to 1.5 eV": 0.71}, "shares_at_the_fermi_level_percent": {"Sr 4d": 42, "Cu 3d": 4, "the rest": 54}, "states_at_the_fermi_level_per_eV_per_atom_of_its_element": {"Sr 4d": 0.66, "Cu 3d": 0.067, "Zn 3d": 0.005}}, "ground_state": {"method": "r²SCAN", "program": "our DFT code", "energy_above_hull_meV_per_atom": 30, "magnetic_order": "none"}, "notes_on_the_results": {"notes": ["Within 1.5 eV of the Fermi level the density of states, per eV and atom and averaged over about 0.1 eV, is highest (0.79) at +1.25 eV. Within 1.5 eV of the Fermi level it is lowest (0.24) at −1.05 eV.", "The rest of the states lies in shells that aren't named, such as most elements' outer s, or in no orbital, as between the atoms. At the Fermi level it is so large that the named shells are a poor description. Most metals' empty p shells aren't projected on, so their neighbours' counts and shares take in part of that weight."]}, "run_times": {"this_property": ["Our DFT code, r²SCAN single point with density of states, 2 runs (3 atoms, 800 k-points, 4,860-point k-mesh for the density of states): 25 to 26 s each on 4 vCPUs (AMD EPYC).", "Of these, the runs added for the analysis of the shells (methods run: r²SCAN) used 1.7 vCPU-minutes.", "Of these, the runs added for the analysis of the Fermi level (methods run: r²SCAN) used 1.7 vCPU-minutes.", "A calculation may also rest on runs that weren't added for it."]}}